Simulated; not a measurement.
{"formula": "Sc3Fe8Al", "space_group": "R3m", "property": "Bader charges", "method": {"name": "r²SCAN, with Bader's analysis of the density", "program": "our DFT code", "known_error": "In our tests on over 100 crystals, our DFT code's and VASP's mean charges of an element differed by 0.01 e in the median, and by about 0.3 e at most, in perchlorates, where our DFT code's match a calculation with all the electrons."}, "notes": ["Sites are numbered by element in the order of the structure's list, and are given only where an element's atoms differ by 0.05 e or more.", "A Bader charge is not an oxidation state: in a salt it's usually smaller, and in an alloy it also counts how the atoms share the space.", "Our own script averages the atoms' charges, and gives any maximum of the density on a bond between two like atoms of a non-metal or metalloid to those atoms.", "Electrons between the atoms, as in an electride, count as an atom's unless the density has a maximum there.", "The remaining notes are on the crystal's structure and ground state.", "r²SCAN puts the magnetic metals Cr, Fe and Co too low in energy beside many of their compounds, so one that has been made can seem unstable, most of all where that element is among its competing phases.", "r²SCAN can give a metal moments that are too large, or that the real one lacks, and can choose the wrong order."], "caution": "The crystal's structure or ground state is in some doubt; see the notes after the results.", "values": {"mean_charges_e": {"Sc": 1.45, "Fe": -0.61, "Al": 0.49}, "charges_of_unlike_sites_e": {"Fe1": -0.53, "Fe2": -0.65, "Fe3": -0.59, "Fe4": -0.63}, "mean_basin_volumes_Å3": {"Sc": 10.9, "Fe": 15.5, "Al": 13.9}}, "structure": {"cell": {"a": 4.939, "c": 24.168}, "sites": [["Sc", "3a", 0, 0, 0], ["Sc", "3a", 0, 0, 0.1265], ["Sc", "3a", 0, 0, 0.504], ["Fe", "3a", 0, 0, 0.3154], ["Fe", "3a", 0, 0, 0.8135], ["Fe", "9b", 0.1647, 0.8353, 0.8979], ["Fe", "9b", 0.1672, 0.8328, 0.3956], ["Al", "3a", 0, 0, 0.6271]], "relaxed_in": "r²SCAN", "starting_structure": "a calculated one, made by putting other elements into a structure from the Materials Project or the Crystallography Open Database and relaxing it with the learned potential PET-OMat"}, "ground_state": {"method": "r²SCAN", "program": "our DFT code", "energy_above_hull_meV_per_atom": 33, "magnetic_order": "antiferromagnetic", "kind_of_order_is_decided_in_this_method": false}, "notes_on_the_results": {"notes": ["The remaining notes are on the crystal's structure and ground state.", "The magnetic order is undecided, since the lowest states are too close to rank with confidence."]}, "run_times": {"this_property": ["Our DFT code, r²SCAN single point with Bader charges (24 atoms, 256 k-points, spin-polarised): 70 s on 16 vCPUs (AMD EPYC)."]}}